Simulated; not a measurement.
{"formula": "Mg3WN4", "space_group": "Pmn2_1", "property": "point defect", "of": {"defect": "Pr on Mg's site", "site": ["Mg", "2a", 0, 0.1622, 0]}, "method": {"name": "r²SCAN supercell at one k-point, searched from several starting structures in PBEsol, corrected for its size, and set against HSE06's band edges, with the 4f electrons of Pr held in the core, as many as Pr³⁺ has", "program": "VASP 6.6.1, with our DFT code for the band edges and the permittivity, and pydefect 0.10.1 for the correction", "known_error": "This sort of defect wasn't checked systematically, but donors' levels deeper than 0.1 eV were 0.4 eV from measured ones on average, and anion vacancies' 0.6 eV; any level at which the 4f shell of Pr gains or loses an electron is missing, and so is any charge that needs one; formation energies were 0.5 eV off for Schottky and Frenkel pairs, nearly all in halides, and a like calculation of neutral oxygen vacancies was 0.8 eV off."}, "notes": ["The 4f electrons of Pr are held in the core, so any band edge, level or trapping that they would bring is left out.", "The remaining notes are on the crystal's structure and ground state.", "The gap in r²SCAN is typically 20 to 30% too narrow, by our tests."], "caution": "Some of these results are doubtful; see the notes after them.", "structure": {"cell": {"a": 6.734, "b": 5.821, "c": 5.243}, "sites": [["Mg", "2a", 0, 0.1622, 0], ["Mg", "4b", 0.2477, 0.3312, 0.4994], ["W", "2a", 0, 0.8295, 0.4911], ["N", "2a", 0, 0.1361, 0.5978], ["N", "2a", 0, 0.8271, 0.1378], ["N", "4b", 0.2308, 0.6772, 0.5986]], "relaxed_in": "r²SCAN", "starting_structure": "a calculated one from the Open Quantum Materials Database"}, "values": {"host_band_gap_eV": 4.83, "stable_charges": [1, 0, -1], "transition_levels": [{"charges": "+1/0", "above_valence_band_eV": 3.75, "below_conduction_band_eV": 1.08}, {"charges": "0/-1", "above_valence_band_eV": 4.27, "below_conduction_band_eV": 0.55}], "formation_energy_with_fermi_level_at_valence_band_top_eV": {"+1": -1.67, "0": 2.08, "-1": 6.36}, "formation_energy_with_fermi_level_in_mid_gap_eV": 0.75, "growth_for_these_energies": {"favours_the_defect": "most", "chemical_potentials_from_elements_at_0_K_eV": {"Pr": -1.76, "Mg": -0.91}, "in_equilibrium_with": ["solid MgWN₂ (structure by analogy)", "solid PrN from the Materials Project"]}, "unpaired_electrons_outside_4f_shells": {"+1": 0, "0": 1, "-1": 0}, "capture_of_a_carrier": {"charge_before": 0, "captures": "hole", "zero_phonon_line_eV": 3.75, "relaxation_energy_eV": 0.55, "mean_phonon_energy_meV": 70, "huang_rhys_factor": 7.9, "classical_barrier_to_nonradiative_capture_eV": 4.65, "emission_peak_if_radiative_eV": 3.2, "emission_width_at_300_K_eV": 0.49}}, "ground_state": {"method": "r²SCAN", "program": "our DFT code", "energy_above_hull_meV_per_atom": 0, "magnetic_order": "none"}, "notes_on_the_results": {"notes": ["Charges from +1 to −3 were calculated, in a supercell of 64 atoms whose images lie 10.3 Å apart. There, at one mean-value k-point, away from Γ, VASP relaxed 21 defect structures with PBEsol, and then, with r²SCAN, the best at each charge that the defect held. A relaxation stops, often at its first step in the second functional, once it is predicted to gain under 4 meV more in the first or 8 meV in the second, and that gain is counted. One that runs out of steps may have up to 50 meV left. The size correction (after Kumagai and Oba) uses a static permittivity of 8.0 to 9.9 by axis. Of two sites it is on the one that is lowest at a charge of +1, by 0.21 eV in PBEsol. Its other charges were started only there, and on another site its levels may differ.", "Aligned by the mean electrostatic potential, HSE06's valence-band top lies 0.54 eV below r²SCAN's, and its conduction-band bottom 0.21 eV above r²SCAN's, whose gap is 4.07 eV with the supercell's settings. These values leave out spin–orbit coupling, which narrows the ground state's gap by 0.06 eV. Unless it is said below, a deep level stays put while those edges move, so its depth changes by that edge's shift.", "At a charge of +1, it has 4 N at 2.34 to 2.39 Å, where Mg had 4 N at 2.08 to 2.11 Å. At a charge of 0, with one unpaired electron and 65% of the atoms' spin on one W and one Pr, it has 5 N at 2.37 to 2.78 Å, where Mg had 4 N at 2.08 to 2.11 Å. At a charge of −1, it has 5 N at 2.40 to 2.71 Å, where Mg had 4 N at 2.08 to 2.11 Å, and lies 0.3 Å off the site.", "At a charge of 0 the defect can capture a hole from the valence-band top, which frees 3.75 eV. The atoms then move, by 2.4 amu^½ Å in mass-weighted distance, and give 0.55 eV to phonons, so the emission peaks at 3.20 eV. Of that relaxation, 0.21 eV is the correction for the cell's size, mostly for the ions' polarisation beyond it. The motion and its forces are only those within the cell. By the forces that set off that motion, the phonons' mean energy is 70 meV, and so the Huang–Rhys factor is 7.9. That makes the band 0.46 eV wide at half its height in the cold, and 0.49 eV at 300 K. The two states' parabolas cross 4.7 eV up, which is the classical barrier to capture without light. Any error in HSE06's gap passes into these energies. Stiff modes rule the phonons' mean energy, so the Huang–Rhys factor is a lower bound. This isn't the light of a transition within Pr's own d or f shells, which wasn't calculated. In our tests in GaN, this method's emission peaks were 0.15 to 0.9 eV too low.", "These numbers aren't settled, and are only for information. With the Fermi level at the valence-band top, the formation energy came out at 16.51 eV at a charge of −3.", "N₂ is taken as no richer than at 1000 K and 1 bar, and all else is at 0 K. With the Fermi level less than 1.67 eV above the valence-band top its energy is below zero, so it would form until it had pushed the Fermi level back.", "Only the nearest neighbours are listed, so longer bonds may be left out. HSE06 often makes so wide a gap too narrow, by a few tenths of an eV or, in the widest, by over 2 eV, so levels may lie further from one edge or both than is given, and one just inside the true gap may be missed. The edges' error also passes into the formation energies of charged states, and of those with a shallow or localised carrier."]}, "run_times": {"this_property": ["Our DFT code, r²SCAN single point (16 atoms, 48 k-points): 9 s on 4 vCPUs (Intel Xeon 6975P-C).", "Our DFT code, HSE06 single point with band energies (16 atoms, 36 k-points, bands at 8 k-points): 68 s on 16 vCPUs (AMD EPYC).", "Our DFT code, r²SCAN single point with band energies (16 atoms, 108 k-points, bands at 4 k-points): 16 s on 4 vCPUs (Intel Xeon 6975P-C).", "Our DFT code, r²SCAN DFPT Γ-point phonons, permittivity and Born charges with their ground state (16 atoms, 48 k-points, further k-points of its own for the field's response): 95 s on 4 vCPUs (Intel Xeon Platinum 8488C).", "pydefect, finite-size charge corrections, 24 runs: 2 to 4 s each on 4 vCPUs, summing to 64 s.", "Its runs, timed or not, include those on the perfect crystal, and any on an element, but not those behind its hull of competing phases."]}}